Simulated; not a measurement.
{"formula": "TiB2", "space_group": "P6/mmm", "property": "relaxed structure and ground state", "method": {"name": "BLYP", "program": "dft", "in_general": "The crystal is relaxed with density functional theory in a plane-wave PAW code, using BLYP, a GGA functional, with spin. DFT starts from a learned potential's guess (PET-MAD or PET-OMat) where that lies near the starting structure, and from the starting structure too where the guess goes far. A few collinear magnetic orders are tried wherever a moment survives, and the relaxation keeps the starting symmetry unless such an order lowers it. All this is at 0 K, for perfectly ordered crystals, without zero-point energy, spin–orbit coupling, a Hubbard U or long-range dispersion forces."}, "structure": {"cell": {"a": 3.043, "c": 3.29}, "sites": [["Ti", "1a", 0, 0, 0], ["B", "2d", "1/3", "2/3", 0.5]], "relaxed_in": "BLYP", "starting_structure": "a measured one from the Crystallography Open Database", "before_relaxation": {"space_group": "P6/mmm", "cell": {"a": 3.029, "c": 3.228}, "sites": [["Ti", "1a", 0, 0, 0], ["B", "2d", "1/3", "2/3", 0.5]]}}, "values": {"volume_Å3_per_atom": 8.79, "density_g_per_cm3": 4.37, "formation_energy_eV_per_atom": -0.959, "band_gap_eV": 0.0, "magnetic_order": "none"}, "measured": ["Measured at an unlisted temperature: a = 3.029 Å and c = 3.228 Å (Möhr et al., Zeitschrift für anorganische und allgemeine Chemie, 1996; COD 2002799). The relaxed volume is 2.9% larger."], "notes_on_the_results": {"notes": ["Relaxed TiB₂: space group P6/mmm, 3 atoms in the primitive cell, 8.79 Å³ per atom, 4.37 g/cm³", "Neighbours: Ti has 12 B at 2.41 Å and 8 Ti (6 at 3.04 and 2 at 3.29 Å). B has 3 B at 1.76 Å and 6 Ti at 2.41 Å.", "Formation energy: −0.959 eV per atom, from hcp Ti (space group P6_3/mmc) and α-rhombohedral B (space group R-3m).", "Magnetism: no moments. No lower state came from starting with parallel spins.", "Band gap (BLYP): none, so it is a metal. Its electrons could fill whole bands, but these overlap the next by at least 0.82 eV. The density of states at the Fermi level, averaged over about 0.1 eV, is 0.14 per eV per atom."]}, "run_times": {"this_calculation": ["BLYP single point, 4 runs (3 atoms): from 1 s (448 k-points, spin-polarised) to 3 s (1,584 k-points, spin-polarised, light settings) on 4 vCPUs (AMD EPYC), summing to 7 s.", "BLYP relaxation, 2 runs (3 atoms, 5 steps): 5 s (12×12×12 k-mesh) and 12 s (9,680 k-points) on 4 vCPUs.", "BLYP single point with band energies, 4 runs (3 atoms, 2,028 k-points): from 1 s (bands at 20 k-points) to 4 s (bands at 1,750 k-points) on 4 vCPUs, summing to 9 s.", "Together these used 2.2 vCPU-minutes."]}}